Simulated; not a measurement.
{"formula": "Li3Tl3HgBr8", "space_group": "R-3m", "property": "refractive index and optical absorption", "method": {"name": "r²SCAN+rVV10 by independent particles, moved to HSE06's gap, without excitons, local fields, phonons or spin–orbit coupling", "program": "dft", "known_error": "In our tests on 54 crystals with direct gaps over 1.2 eV, it missed the refractive index measured below the gap by 3% on average, while Abbe numbers were about a quarter too high, and absorption near the edge was often only half the measured."}, "notes": ["If p, d or f levels of Tl and Hg form a band edge, spin–orbit coupling mixes them, which can brighten a weak or forbidden transition, though not one that parity forbids, and can shrink the spread between polarisations.", "The onsets share the error of HSE06's gap. In our tests on 150 semiconductors to which it gave 1 to 4 eV, HSE06 missed the measured gap by 0.3 eV on average, and was up to about 1 eV too narrow in ionic ones.", "In our tests on five halides of Tl or Pb, HSE06's gap with the coupling was 0.4 to 1.0 eV narrower than the measured one.", "Coordinates of k are in the reciprocal axes of the conventional cell.", "The remaining notes are on the crystal's structure and ground state.", "Without spin–orbit coupling, the gap in r²SCAN+rVV10 of a halide of Tl or Pb is typically about 10% too narrow."], "structure": {"cell": {"a": 8.062, "c": 22.819}, "sites": [["Li", "9d", 0.5, 0, 0.5], ["Tl", "9e", 0.5, 0, 0], ["Hg", "3b", 0, 0, 0.5], ["Br", "6c", 0, 0, 0.2321], ["Br", "18h", 0.1624, 0.8376, 0.0996]], "relaxed_in": "r²SCAN+rVV10", "starting_structure": "a calculated one from the Alexandria database"}, "values": {"refractive_index_at_long_wavelengths": 2.07, "electronic_permittivity": 4.3, "refractive_index_at_589_nm": 2.16, "refractive_index_at_589_nm_by_polarisation": {"across c": 2.13, "along c": 2.22}, "birefringence_at_long_wavelengths": 0.081, "birefringence_at_589_nm": 0.091, "abbe_number": null, "onset_of_direct_absorption_at_1_per_μm_eV": 3.38, "onset_above_band_gap_eV": 0.89, "onset_of_direct_absorption_at_10_per_μm_eV": 4.28, "direct_absorption_at_589_nm_per_μm": 0, "efficiency_of_an_ideal_solar_cell_0.5_μm_thick_by_direct_absorption_percent": 2.3}, "ground_state": {"method": "r²SCAN+rVV10", "program": "dft", "energy_above_hull_meV_per_atom": 54, "magnetic_order": "none"}, "notes_on_the_results": {"notes": ["Every transition is moved up by 0.60 eV, which makes the least direct gap 2.72 eV, as in HSE06. The band gap in HSE06 is 2.49 eV, and without phonons nothing is absorbed between the two.", "The transition across r²SCAN+rVV10's least direct gap, at the zone-boundary point k = (0, 0, 1.5), is weak: its Kane energy 2|p|²/m is 0.07 eV, as a mean over polarisations (0.00 across c and 0.22 along c). The first transition at that point whose mean Kane energy is 1 eV or more lies 1.02 eV higher.", "Direct absorption that is under 1 per μm, but can still matter in a thick piece, begins at the least direct gap of 2.72 eV.", "Some polarisation reaches 1 per μm at 3.34 eV, and at 3.69 eV all of them do, a spread of 0.35 eV. By axis, it is first reached at 3.34 eV across c and 3.69 eV along c.", "Up to 10 eV, the mean ε₂, smoothed by 0.1 eV, has peaks of 5.2 at 5.3 eV and 6.8 at 6.3 eV.", "The mean index rises by 0.0710 from 656 to 486 nm, for an Abbe number of 16.3, which doesn't count, since the crystal absorbs at or near those wavelengths.", "Sunlight (AM1.5G) offers 6.4 mA/cm² above the band gap of 2.49 eV, of which a film 500 nm thick on a mirror, with no reflection at its front, absorbs 1.2 by direct transitions. With only the radiative loss of a perfect absorber with that gap, a film's efficiency would be 2.3%."]}, "run_times": {"this_property": ["HSE06 single point with band energies (15 atoms, 25 k-points, bands at 3 k-points): 28 s on 16 vCPUs (Intel Xeon).", "r²SCAN+rVV10 single point with independent-particle optics (15 atoms, 50 k-points, 138 bands, k·p interpolation between the k-points): 1.9 min on 4 vCPUs (Intel Xeon).", "r²SCAN+rVV10 single point with independent-particle optics (15 atoms, 50 k-points, 1 k-point for the optics, 28 empty bands): 50 s on 4 vCPUs (Intel Xeon).", "Together these used 19 vCPU-minutes."]}}